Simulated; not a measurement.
{"material": "R-3m Pt₂Te₃(0001) on Pnma NiSi(001)", "family": "joints between two conductors", "design": {"substrate": "NiSi", "film": "Pt2Te3", "fit": 1}, "method": "One abrupt interface between two stoichiometric slabs in vacuum, at 0 K, with the film strained to the substrate. Indices are on the axes of each space group's standard setting. Each crystal was relaxed beforehand in r²SCAN+rVV10 in VASP. The learned potential PET-MAD ranked its faces and endings, and with D3 chose the arrangement, and but for magnetic metals and some other magnets set the film's thinning and inner displacements and each slab's far face, which DFT holds as they are. r²SCAN+rVV10 in our DFT code (PAW, 480 eV, dipole correction) relaxed up to 6 Å on each side of the interface, and the same atoms of each slab alone, for up to three pairs of endings. The values are those of the pair with the highest work of separation less the cost of its two cuts, which is the potential's less what the bare slabs gain in DFT.", "check_against_measurements": {"summary": "The works were compared with published values for 30 pairs. The 6 pairs of solid elements, whose values rest on estimated surface energies, were 0.27 J/m² off (root mean square), but the 24 of a metal on a carbide, nitride or boride, mostly measured as liquid drops and then raised by 28% (the median by which the solid metals' calculated surface energies exceed their liquids' measured surface tensions), were 1.3 J/m² too high on average, and their differences hardly beat predicting none (1.15 against 1.26 J/m²). The work functions of 41 faces, nearly all of elements, were 0.31 eV off, and 0.11 eV too low on average. Works between other compounds, and the distance, are unchecked. About a fifth of the library was added after this comparison: most of its magnets, ordered alloys and semimetals, every crystal of over 24 atoms, and those with Pr, Nd or a noble gas.", "properties": {"work of separation": {"bar": "missed, with an error in a change of 1.18 J/m², against a bar of 0.45 and 1.44 for predicting no change", "least_change_taken_as_resolved": "1.45 J/m²"}, "contact potential": {"bar": "missed, with an error in a change of 0.41 eV, against a bar of 0.30 and 0.82 for predicting no change", "least_change_taken_as_resolved": "0.45 eV"}}}, "warnings": ["Nothing tests whether the two crystals would react, or whether this interface could be grown. Other faces, endings or oxygen contents can give very different values."], "substrate": {"formula": "NiSi", "space_group": "Pnma", "lattice_lengths_A": [5.109, 3.329, 5.567], "face": "(001)", "cells_in_the_ending": 1, "outer_planes_before_relaxing": "Si, Ni at 0.6 Å, Ni at 1.3 Å, Si at 1.9 Å", "bare_work_function_eV": 4.64}, "film": {"formula": "Pt2Te3", "space_group": "R-3m", "lattice_lengths_A": [4.014, 4.014, 51.778], "face": "(0001)", "cells_in_the_ending": 1, "outer_planes_before_relaxing": "Te, Pt at 1.4 Å, Te at 2.7 Å", "note": "The lattice lengths are the unstrained crystal's, and the bare levels the strained film's.", "bare_work_function_eV": 4.65}, "fit": "5 cells of Pt₂Te₃(0001) on 4 of NiSi(001), with [10-10] along [010], in 68.0 Å² and 130 atoms; the film is strained by +1.8% and −4.2% in the plane and +2.4% along its normal", "values": {"work_of_separation_J_per_m2": 0.94, "shortest_distance_across_A": 2.55, "contact_potential_eV": 0.01}, "standard_errors": {}, "definitions": {"work_of_separation_J_per_m2": "The energy to part the interface into two relaxed slabs, with the film still strained.", "shortest_distance_across_A": "The shortest distance between an atom of the substrate and one of the film.", "contact_potential_eV": "The film's work function less the substrate's, on the bare faces that join."}, "search": ["the learned potential PET-MAD, with D3's dispersion, relaxed 32 placings, and has a work of separation of 1.18 J/m² for this one", "NiSi ends, before relaxing and in one cell of its face, in Si, Ni at 0.6 Å, Ni at 1.3 Å, Si at 1.9 Å", "Pt₂Te₃ ends, before relaxing and in one cell of its face, in Te, Pt at 1.4 Å, Te at 2.7 Å"], "other_endings": [], "bonding": "shortest distance across 2.55 Å (Te–Si, the film's atom first); contacts within 1.17 times their covalent radii and 0.7 Å of both atoms' shortest: Te–Si 5.9 per nm² at 2.55–2.77 Å, Te–Ni 1.5 per nm² at 2.75 Å", "structure": {"cell_A": [[-6.657, 0.0, 0.0], [-3.329, -10.218, 0.0], [0.0, 0.0, 43.2]], "symbols": "Si Ni Ni Si Si Ni Ni Si Si Ni Ni Si Si Ni Ni Si Si Ni Ni Si Si Ni Ni Si Si Ni Ni Si Si Ni Ni Si Si Ni Ni Si Si Ni Ni Si Si Ni Ni Si Si Ni Ni Si Si Ni Ni Si Si Ni Ni Si Si Ni Ni Si Si Ni Ni Si Si Ni Ni Si Si Ni Ni Si Si Ni Ni Si Si Ni Ni Si Te Pt Te Te Pt Pt Te Te Pt Te Te Pt Te Te Pt Pt Te Te Pt Te Te Pt Te Te Pt Pt Te Te Pt Te Te Pt Te Te Pt Pt Te Te Pt Te Te Pt Te Te Pt Pt Te Te Pt Te", "substrate_atoms": 80, "positions_from_the_learned_potential_A": [[-4.16, -4.17, 6.66], [-5.83, -2.69, 7.08], [-5.82, -0.09, 7.74], [-4.16, -1.65, 8.21], [-5.82, -3.5, 9.23], [-4.16, -5.08, 9.79], [-4.16, -2.51, 10.45], [-5.82, -0.92, 11.04], [-4.16, -4.19, 11.96], [-5.82, -2.6, 12.55], [-5.82, -0.04, 13.23], [-4.16, -1.64, 13.82], [-5.81, -3.48, 14.74], [-4.16, -5.08, 15.38], [-4.15, -2.54, 15.97], [-5.82, -0.93, 16.58], [-4.16, -4.31, 17.66], [-5.64, -2.63, 18.03], [-6.1, -0.18, 18.78], [-4.16, -1.29, 19.16], [-7.49, -4.17, 6.66], [-2.5, -2.69, 7.08], [-2.5, -0.09, 7.74], [-0.83, -1.65, 8.21], [-2.5, -3.5, 9.23], [-7.49, -5.08, 9.79], [-0.83, -2.51, 10.45], [-2.5, -0.92, 11.04], [-7.49, -4.19, 11.96], [-2.5, -2.6, 12.55], [-2.5, -0.04, 13.23], [-0.83, -1.64, 13.82], [-2.51, -3.47, 14.73], [-7.49, -5.07, 15.32], [-0.84, -2.49, 15.95], [-2.51, -0.92, 16.6], [-7.49, -4.05, 17.48], [-2.67, -2.63, 18.06], [-2.23, -0.17, 18.82], [-0.81, -2.04, 19.21], [-4.16, -9.28, 6.66], [-5.83, -7.8, 7.08], [-5.82, -5.2, 7.74], [-4.16, -6.75, 8.21], [-5.82, -8.61, 9.23], [-4.16, -10.19, 9.79], [-4.16, -7.62, 10.45], [-5.82, -6.03, 11.04], [-4.16, -9.3, 11.96], [-5.82, -7.7, 12.55], [-5.82, -5.15, 13.23], [-4.16, -6.75, 13.82], [-5.84, -8.58, 14.74], [-4.17, -10.18, 15.3], [-4.16, -7.62, 15.95], [-5.84, -6.07, 16.56], [-4.17, -9.33, 17.42], [-5.64, -7.73, 18.1], [-6.09, -5.25, 18.72], [-4.16, -6.36, 19.18], [-7.49, -9.28, 6.66], [-9.15, -7.8, 7.08], [-2.5, -5.2, 7.74], [-7.49, -6.75, 8.21], [-9.15, -8.61, 9.23], [-7.49, -10.19, 9.79], [-7.49, -7.62, 10.45], [-2.5, -6.03, 11.04], [-7.49, -9.3, 11.96], [-9.15, -7.7, 12.55], [-2.5, -5.15, 13.23], [-7.49, -6.75, 13.82], [-9.14, -8.59, 14.74], [-7.49, -10.17, 15.38], [-7.49, -7.68, 16.05], [-2.48, -6.07, 16.58], [-7.49, -9.25, 17.82], [-2.68, -7.73, 18.11], [-2.22, -5.23, 18.75], [-7.48, -7.03, 19.19], [-7.14, -3.95, 36.54], [-6.08, -5.99, 35.11], [-5.01, -3.95, 33.71], [-7.31, -3.94, 30.98], [-6.25, -5.99, 29.74], [-8.5, -5.99, 28.25], [-7.45, -3.95, 27.02], [-6.43, -5.93, 24.41], [-5.41, -3.96, 22.9], [-7.62, -3.94, 21.15], [-3.81, -6.0, 36.54], [-2.75, -8.04, 35.11], [-8.34, -5.99, 33.71], [-3.98, -5.99, 30.98], [-2.92, -8.03, 29.74], [-5.17, -8.03, 28.25], [-4.12, -5.99, 27.02], [-3.13, -8.17, 24.42], [-2.0, -6.01, 23.03], [-4.26, -6.04, 21.71], [-3.81, -10.08, 36.54], [-6.08, -1.91, 35.11], [-8.34, -10.08, 33.71], [-3.98, -10.07, 30.98], [-6.25, -1.9, 29.74], [-1.84, -1.9, 28.25], [-4.12, -10.08, 27.02], [-6.46, -1.94, 24.31], [-8.71, -10.11, 22.94], [-4.34, -10.11, 21.23], [-7.14, -8.04, 36.54], [-6.08, -10.08, 35.11], [-5.01, -8.04, 33.71], [-7.31, -8.03, 30.98], [-6.25, -10.07, 29.74], [-8.5, -10.08, 28.25], [-7.45, -8.03, 27.02], [-6.38, -10.09, 24.35], [-5.35, -8.06, 22.98], [-7.62, -7.99, 21.63], [-3.81, -1.91, 36.54], [-2.75, -3.95, 35.11], [-1.69, -1.91, 33.71], [-3.98, -1.9, 30.98], [-2.92, -3.94, 29.74], [-5.17, -3.94, 28.25], [-4.12, -1.9, 27.02], [-3.05, -3.93, 24.33], [-1.99, -1.92, 22.86], [-4.29, -1.91, 21.64]], "relaxed_positions_A": [[-4.16, -4.17, 6.66], [-5.83, -2.69, 7.08], [-5.82, -0.09, 7.74], [-4.16, -1.65, 8.21], [-5.82, -3.5, 9.23], [-4.16, -5.08, 9.79], [-4.16, -2.51, 10.45], [-5.82, -0.92, 11.04], [-4.16, -4.19, 11.96], [-5.82, -2.6, 12.55], [-5.82, -0.04, 13.23], [-4.16, -1.64, 13.82], [-5.81, -3.47, 14.75], [-4.15, -5.08, 15.38], [-4.14, -2.54, 15.99], [-5.81, -0.94, 16.58], [-4.13, -4.3, 17.67], [-5.61, -2.63, 18.06], [-6.04, -0.19, 18.74], [-4.13, -1.28, 19.2], [-7.49, -4.17, 6.66], [-2.5, -2.69, 7.08], [-2.5, -0.09, 7.74], [-0.83, -1.65, 8.21], [-2.5, -3.5, 9.23], [-7.49, -5.08, 9.79], [-0.83, -2.51, 10.45], [-2.5, -0.92, 11.04], [-7.49, -4.19, 11.96], [-2.5, -2.6, 12.55], [-2.5, -0.04, 13.23], [-0.83, -1.64, 13.82], [-2.49, -3.48, 14.74], [-7.48, -5.07, 15.33], [-0.83, -2.49, 15.96], [-2.49, -0.93, 16.63], [-7.46, -4.03, 17.53], [-2.65, -2.62, 18.11], [-2.2, -0.18, 18.86], [-0.77, -2.05, 19.28], [-4.16, -9.28, 6.66], [-5.83, -7.8, 7.08], [-5.82, -5.2, 7.74], [-4.16, -6.75, 8.21], [-5.82, -8.61, 9.23], [-4.16, -10.19, 9.79], [-4.16, -7.62, 10.45], [-5.82, -6.03, 11.04], [-4.16, -9.3, 11.96], [-5.82, -7.7, 12.55], [-5.82, -5.15, 13.23], [-4.16, -6.75, 13.82], [-5.84, -8.58, 14.74], [-4.17, -10.18, 15.3], [-4.15, -7.63, 15.97], [-5.83, -6.08, 16.58], [-4.15, -9.35, 17.43], [-5.62, -7.74, 18.12], [-6.04, -5.26, 18.71], [-4.12, -6.4, 19.21], [-7.49, -9.28, 6.66], [-9.15, -7.8, 7.08], [-2.5, -5.2, 7.74], [-7.49, -6.75, 8.21], [-9.15, -8.61, 9.23], [-7.49, -10.19, 9.79], [-7.49, -7.62, 10.45], [-2.5, -6.03, 11.04], [-7.49, -9.3, 11.96], [-9.15, -7.7, 12.55], [-2.5, -5.15, 13.23], [-7.49, -6.75, 13.82], [-9.13, -8.59, 14.75], [-7.47, -10.19, 15.39], [-7.48, -7.68, 16.06], [-2.46, -6.06, 16.59], [-7.47, -9.22, 17.86], [-2.65, -7.74, 18.11], [-2.22, -5.24, 18.74], [-7.47, -7.02, 19.21], [-7.24, -3.94, 36.59], [-6.18, -5.98, 35.17], [-5.12, -3.94, 33.76], [-7.42, -3.93, 31.03], [-6.36, -5.97, 29.79], [-8.61, -5.97, 28.3], [-7.56, -3.93, 27.07], [-6.52, -5.92, 24.45], [-5.48, -3.92, 22.99], [-7.71, -3.86, 21.36], [-3.92, -5.98, 36.59], [-2.86, -8.02, 35.17], [-8.45, -5.98, 33.76], [-4.09, -5.97, 31.03], [-3.03, -8.02, 29.79], [-5.28, -8.02, 28.3], [-4.23, -5.98, 27.07], [-3.22, -8.1, 24.45], [-2.09, -5.97, 23.07], [-4.35, -6.0, 21.72], [-3.92, -10.07, 36.59], [-6.18, -1.89, 35.17], [-8.45, -10.07, 33.76], [-4.09, -10.06, 31.03], [-6.36, -1.89, 29.79], [-1.95, -1.89, 28.3], [-4.23, -10.06, 27.07], [-6.54, -1.9, 24.39], [-8.79, -10.07, 23.0], [-4.44, -10.08, 21.36], [-7.24, -8.02, 36.59], [-6.18, -10.07, 35.17], [-5.12, -8.02, 33.76], [-7.42, -8.02, 31.03], [-6.36, -10.06, 29.79], [-8.61, -10.06, 28.3], [-7.56, -8.02, 27.07], [-6.49, -10.06, 24.41], [-5.46, -8.02, 23.03], [-7.69, -7.95, 21.67], [-3.92, -1.89, 36.59], [-2.86, -3.94, 35.17], [-1.79, -1.89, 33.76], [-4.09, -1.89, 31.03], [-3.03, -3.93, 29.79], [-5.28, -3.93, 28.3], [-4.23, -1.89, 27.07], [-3.16, -3.91, 24.4], [-2.1, -1.87, 22.95], [-4.37, -1.86, 21.7]], "largest_force_eV_per_A": 0.056}, "run_times": ["structure search with the learned potential PET-MAD and D3 (130 atoms): 156 s on 16 vCPUs (AMD EPYC).", "r²SCAN+rVV10 relaxation of a slab in our DFT code, 3 runs (50 to 130 atoms): 111 to 457 s each on 16 vCPUs (AMD EPYC, Intel Xeon).", "r²SCAN+rVV10 single point of a slab in our DFT code, 3 runs (50 to 130 atoms): 111 to 958 s each on 16 vCPUs (AMD EPYC, Intel Xeon)."]}